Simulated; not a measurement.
{"formula": "LiYbW2O8", "space_group": "P2/c", "property": "relaxed structure and ground state", "method": {"name": "r²SCAN+rVV10", "program": "dft", "spin_orbit_shift_from": {"band gap": "r²SCAN+rVV10+SOC", "formation energy": "r²SCAN+rVV10+SOC"}, "in_general": "The crystal is relaxed with density functional theory in a plane-wave PAW code, using r²SCAN+rVV10, with spin. That is r²SCAN, a meta-GGA functional, with the nonlocal rVV10 term for dispersion forces. DFT starts from a learned potential's guess (PET-MAD or PET-OMat) where that lies near the starting structure, and from the starting structure too where the guess goes far. A few collinear magnetic orders are tried wherever a moment survives, and the relaxation keeps the starting symmetry unless such an order lowers it. All this is at 0 K, for perfectly ordered crystals, without zero-point energy, spin–orbit coupling or a Hubbard U.", "caveats": ["r²SCAN binds trivalent Yb too weakly, by about 0.6 eV for each Yb atom beyond its usual error, and divalent YbCl₂ by 0.4, in our tests against measurement. It also puts Yb's filled 4f levels too high, which narrows the gap of a compound of divalent Yb or closes it.", "The edges weren't searched for, so the gap with spin–orbit coupling may be narrower."]}, "notes": ["r²SCAN binds trivalent Yb too weakly, by about 0.6 eV for each Yb atom beyond its usual error, and divalent YbCl₂ by 0.4, in our tests against measurement. It also puts Yb's filled 4f levels too high, which narrows the gap of a compound of divalent Yb or closes it."], "caution": "Some of these results are doubtful; see the notes after them.", "values": {"volume_Å3_per_atom": 11.74, "density_g_per_cm3": 7.96, "formation_energy_eV_per_atom": -2.69, "cohesive_energy_eV_per_atom": 6.31, "band_gap_eV": 0.99, "least_direct_gap_eV": 0.99, "formation_energy_with_spin_orbit_eV_per_atom": -2.69, "band_gap_with_spin_orbit_eV": 0.79, "magnetic_order": "antiferromagnetic", "net_spin_moment_μB_per_formula_unit": 0.0, "largest_atomic_spin_moment_μB": 0.94}, "structure": {"cell": {"a": 4.953, "b": 5.796, "c": 10.785, "beta": 114.47}, "sites": [["Li", "2e", 0, 0.2235, 0.25], ["Yb", "2f", 0.5, 0.8119, 0.25], ["W", "4g", 0.2656, 0.318, 0.0157], ["O", "4g", 0.153, 0.3931, 0.5974], ["O", "4g", 0.2254, 0.1238, 0.1345], ["O", "4g", 0.2825, 0.1295, 0.8877], ["O", "4g", 0.3472, 0.409, 0.3869]], "relaxed_in": "r²SCAN+rVV10", "starting_structure": "a calculated one from the Materials Project", "before_relaxation": {"space_group": "P2/c", "cell": {"a": 5.073, "b": 6.027, "c": 11.146, "beta": 114.66}, "sites": [["Li", "2e", 0, 0.2273, 0.25], ["Yb", "2f", 0.5, 0.8395, 0.25], ["W", "4g", 0.2564, 0.3289, 0.0113], ["O", "4g", 0.1605, 0.3855, 0.5946], ["O", "4g", 0.2283, 0.1484, 0.1357], ["O", "4g", 0.2799, 0.1316, 0.8921], ["O", "4g", 0.3359, 0.4095, 0.3931]]}}, "notes_on_the_results": {"notes": ["Relaxed LiYbW₂O₈: space group P2/c, 24 atoms in the primitive cell, 11.74 Å³ per atom, 7.96 g/cm³", "Neighbours: Li has 6 O (2 at 2.05, 2 at 2.07 and 2 at 2.57 Å) [LiO₆ octahedron, uneven bonds, angles 74 to 117°; 2 more O at 3.04 Å]. Yb has 6 O (2 at 2.18, 2 at 2.19 and 2 at 2.29 Å) [YbO₆ octahedron, angles 76 to 114°; 2 more O at 3.02 Å]. W has 6 O at 1.78 to 2.25 Å [WO₆ octahedron, uneven bonds, angles 72 to 104°]. O1 has 2 W at 1.97 and 2.07 Å and 1 Yb at 2.18 Å. O2 has 1 W at 1.78 Å, 1 Li at 2.07 Å and 1 Yb at 2.29 Å. O3 has 1 W at 1.79 Å, 1 Yb at 2.19 Å and 1 Li at 2.57 Å. O4 has 2 W at 1.84 and 2.25 Å and 1 Li at 2.05 Å. The shortest W–W distance is 3.26 Å, Li–W 3.34 Å, Li–Yb 3.44 Å and Yb–W 3.59 Å.", "DFT ends in this structure both from the starting structure and from a learned potential's guess.", "Formation energy: −2.690 eV per atom, from bcc Li (space group Im-3m), fcc Yb (space group Fm-3m), bcc W (space group Im-3m) and O₂ molecules.", "Magnetism: undecided, since the states that were compared may fill their orbitals differently. The results here are for the one that ends lowest, which is antiferromagnetic, with no net moment. Spins are parallel out to 4.95 Å, and opposed in all of the Yb–Yb pairs at 5.80 Å and in half at 5.82 Å. The moments within atomic spheres, whose radii are about 0.4 of each atom's shortest bond and so grow with it, are Yb ±0.94 μB.", "This is the lowest state found from 13 collinear starts. On the structure relaxed from parallel spins, rougher runs with fewer k-points give the states these energies in meV per Yb, by the share of Yb–Yb pairs that are opposed: none at 4.95 Å, half at 5.79 Å and none at 5.83 Å, −11.7; this order (none at 4.95 Å, half at 5.79 Å and all at 5.83 Å), −11.6; all at 4.95 Å, half at 5.79 Å and none at 5.83 Å, −11.6; all at 4.95 Å, half at 5.79 Å and all at 5.83 Å, −10.9; parallel, 0. With each relaxed and with the full k-points, this state lies 10.5 meV per Yb below parallel spins. The order that is lowest in the list has no final run to set against this one, so the pattern of the opposed spins is in doubt. The list leaves out further states, from −0.1 up.", "In our runs on such 4f spins, the parallel order and the best opposed one mostly lie within a few meV, so a difference this large probably comes from another filling of the 4f orbitals. It isn't counted as a coupling of the spins, and the order is in doubt.", "This order strains the crystal by up to 0.7% and shifts atoms by up to 0.03 Å, which is averaged out in the structure above. Before that averaging, Yb has 6 O at 2.17 to 2.31 Å.", "Band gap (r²SCAN+rVV10): 0.99 eV, direct. That is in the zone of the magnetic cell, which is twice as large as the crystal's primitive cell and folds its bands.", "Band gap in r²SCAN+rVV10, with spin–orbit coupling: 0.79 eV, against 0.99 eV without it. The edges weren't searched for, so the gap with it may be narrower.", "Spin moments in μB with the coupling (and without it, on the same k-mesh), started from the ground state's own along c: Yb 0.87 (0.94). Orbital moments aren't counted.", "In r²SCAN+rVV10 the coupling hardly changes the formation energy."], "on_the_method": {"caveats": ["The order that is lowest in the list has no final run to set against this one, so the pattern of the opposed spins is in doubt.", "In our runs on such 4f spins, the parallel order and the best opposed one mostly lie within a few meV, so a difference this large probably comes from another filling of the 4f orbitals. It isn't counted as a coupling of the spins, and the order is in doubt."]}}, "run_times": {"this_calculation": ["The learned potential PET-MAD, first guess at the structure, which DFT may not use (24 atoms): 14 s on 4 vCPUs (Intel Xeon).", "r²SCAN+rVV10 single point, 22 runs (spin-polarised): from 13 s (24 atoms, 48 k-points, light settings) to 16 min (48 atoms, 84 k-points) on 16 vCPUs, summing to 41 min.", "r²SCAN+rVV10 single point (24 atoms, 48 k-points, light settings): 38 s on 4 vCPUs (AMD EPYC).", "r²SCAN+rVV10 relaxation, 5 runs (spin-polarised): from 2.2 min (24 atoms, 36 k-points, 8 steps) to 17 min (48 atoms, 40 k-points, 14 steps) on 16 vCPUs (AMD EPYC), summing to 31 min.", "r²SCAN+rVV10 single point with band energies, 2 runs (48 atoms, 84 k-points, spin-polarised): 7.7 min (bands at 45 k-points) and 16 min (bands at 170 k-points) on 16 vCPUs (AMD EPYC).", "r²SCAN+rVV10+SOC single point with band energies, with its SCF unconverged, 2 runs (48 atoms, 30 k-points, bands at 14 k-points): 39 to 65 min each on 16 vCPUs (AMD EPYC).", "r²SCAN+rVV10+SOC single point with band energies (48 atoms, 30 k-points, bands at 14 k-points): 33 min on 32 vCPUs (AMD EPYC).", "Together these used 71 vCPU-hours."]}}